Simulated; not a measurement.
{"formula": "Ag2Au3In2", "space_group": "C2/m", "property": "orbital make-up of the electronic states", "method": {"name": "r²SCAN, with Löwdin's projections of the states", "program": "our DFT code", "known_error": "In our tests on 61 crystals, our DFT code and VASP agreed within 0.05 eV on a centre and 1 point on a share nine times in ten, but another choice of orbitals often changes a share by 10 to 60% of itself, and typically moves a centre by 0.1 eV, or by 0.3 for an early metal's d and 0.7 for a metal's p."}, "notes": ["Our DFT code projects the states on free atoms' orbitals, made orthogonal by Löwdin's method, and our own script averages over energy, so counts and shares are approximate.", "A shell's centre is the mean energy of the middle 80% of its filled states, over all its element's atoms, and its marks are the means around their 10% and 90% points. Its count includes its share of the bonds, so a formally empty shell has one too.", "Energies are from the Fermi level, and states are counted down to −12 eV, or −17 for In 5s and In 5p. A shell may have gaps between its marks, so its centre is a mean and needn't be a level. Weight in a distant band can pull a mark far out, and the centre too.", "Densities of states are of both spins, and are converged to about 5%, except beside narrow peaks and in dips. Those at the Fermi level are averaged over about 0.1 eV, so beside a steep edge they take in its tail.", "The rest of the states lies in shells that aren't named, such as most elements' outer s, or in no orbital, as between the atoms. Most metals' empty p shells aren't projected on, so their neighbours' counts and shares take in part of that weight.", "These states are calculated without spin–orbit coupling, which would split Au 5d and In 5p."], "values": {"filled_shells": {"Ag 4d": {"electrons_per_atom": 9.8, "centre_eV": -5.12, "lower_mark_eV": -6.3, "upper_mark_eV": -3.7}, "Au 5d": {"electrons_per_atom": 9.7, "centre_eV": -4.78, "lower_mark_eV": -6.3, "upper_mark_eV": -3.2}, "In 5s": {"electrons_per_atom": 1.3, "centre_eV": -6.0, "lower_mark_eV": -8.9, "upper_mark_eV": -1.0}, "In 5p": {"electrons_per_atom": 2.4, "centre_eV": -3.89, "lower_mark_eV": -7.3, "upper_mark_eV": -0.6}}, "states_at_the_fermi_level_per_eV_per_atom": 0.29, "mean_states_per_eV_per_atom_in_ranges_from_the_fermi_level": {"−1.5 to 0 eV": 0.29, "−0.3 to 0 eV": 0.3, "0 to 0.3 eV": 0.3, "0 to 1.5 eV": 0.3}, "shares_at_the_fermi_level_percent": {"In 5p": 38, "In 5s": 15, "Au 5d": 12, "Ag 4d": 5, "the rest": 30}, "states_at_the_fermi_level_per_eV_per_atom_of_its_element": {"Ag 4d": 0.049, "Au 5d": 0.08, "In 5s": 0.15, "In 5p": 0.38}}, "structure": {"cell": {"a": 9.278, "b": 4.204, "c": 6.778, "beta": 98.74}, "sites": [["Ag", "4i", 0.1418, 0, 0.4296], ["Au", "2a", 0, 0, 0], ["Au", "4i", 0.2837, 0, 0.8436], ["In", "4i", 0.4247, 0, 0.2685]], "relaxed_in": "r²SCAN", "starting_structure": "a calculated one from the Alexandria database"}, "ground_state": {"method": "r²SCAN", "program": "our DFT code", "energy_above_hull_meV_per_atom": 71, "magnetic_order": "none"}, "notes_on_the_results": {"notes": ["Within 1.5 eV of the Fermi level the density of states, per eV and atom and averaged over about 0.1 eV, is highest (0.33) at the upper end of that range. Within 1.5 eV of the Fermi level it is lowest (0.24) at +0.55 eV.", "The remaining notes are on the crystal's structure and ground state.", "The crystal's relaxation began in space group P-1 with 7 atoms in the primitive cell, and ended within 0.03 Å of the higher symmetry of space group C2/m."]}, "run_times": {"this_property": ["Our DFT code, r²SCAN single point with density of states (7 atoms, 432 k-points, 2,380-point k-mesh for the density of states): 50 s on 16 vCPUs (AMD EPYC)."]}}